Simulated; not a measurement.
{"formula": "La2AgAl2", "space_group": "C2/m", "property": "Bader charges", "method": {"name": "r²SCAN, with Bader's analysis of the density", "program": "our DFT code", "known_error": "In our tests on over 100 crystals, our DFT code's and VASP's mean charges of an element differed by 0.01 e in the median, and by about 0.3 e at most, in perchlorates, where our DFT code's match a calculation with all the electrons."}, "notes": ["Sites are numbered by element in the order of the structure's list, and are given only where an element's atoms differ by 0.05 e or more.", "A Bader charge is not an oxidation state: in a salt it's usually smaller, and in an alloy it also counts how the atoms share the space.", "Our own script averages the atoms' charges, and gives any maximum of the density on a bond between two like atoms of a non-metal or metalloid to those atoms.", "Electrons between the atoms, as in an electride, count as an atom's unless the density has a maximum there."], "values": {"mean_charges_e": {"La": 1.24, "Ag": -1.4, "Al": -0.54}, "charges_of_unlike_sites_e": {"La1": 1.15, "La2": 1.33, "Al1": -0.11, "Al2": -0.96}, "mean_basin_volumes_Å3": {"La": 26.2, "Ag": 28.2, "Al": 25.2}}, "structure": {"cell": {"a": 10.975, "b": 4.794, "c": 11.241, "beta": 117.67}, "sites": [["La", "4i", 0.081, 0, 0.3929], ["La", "4i", 0.3142, 0, 0.8254], ["Ag", "4i", 0.3742, 0, 0.1458], ["Al", "4i", 0.0825, 0, 0.9436], ["Al", "4i", 0.3776, 0, 0.3892]], "relaxed_in": "r²SCAN", "starting_structure": "a calculated one from the Alexandria database"}, "ground_state": {"method": "r²SCAN", "program": "our DFT code", "energy_above_hull_meV_per_atom": 47, "magnetic_order": "none"}, "run_times": {"this_property": ["Our DFT code, r²SCAN single point with Bader charges (10 atoms, 450 k-points): 18 s on 16 vCPUs (AMD EPYC)."]}}